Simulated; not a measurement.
{"formula": "Zr2NbPt9", "space_group": "P4/mmm", "property": "magnetic ground state among collinear orders", "method": {"name": "r²SCAN", "program": "dft", "known_error": "On metals with no moment on V to Ni or in an f shell in our tests, it told rightly whether a magnet has a net moment or is an antiferromagnet in 4 of 7, gave moments to 7 of 18 that have no magnetic order, and made weak magnets' moments several times too large. Its competing phases and elements may have used any of our builds. Put on one zero, their energies agreed within 0.13 meV per atom in nine of ten, but about one magnetic run in fifty ended in another state."}, "notes": ["The moments are spins alone, and a site's is that within a sphere whose radius is about 0.4 of its atom's shortest bond.", "The polarisation is averaged over about 0.1 eV.", "The values leave out spin–orbit coupling."], "caution": "Some of these results are doubtful; see the notes after them.", "values": {"magnetic_order": "ferromagnetic", "kind_of_order_is_decided_in_this_method": false, "net_moment_μB_per_formula_unit": 0.35, "magnetisation_T": 0.021, "site_moments_μB": {"Nb": 0.21}, "spin_polarisation_at_fermi_level_percent": 15, "list_of_orders": [{"order": "parallel spins", "energy_meV_per_magnetic_atom": 0}, {"order": "no moments", "energy_meV_per_magnetic_atom": 8.0}]}, "structure": {"cell": {"a": 4.001, "c": 12.049}, "sites": [["Zr", "2g", 0, 0, 0.3328], ["Nb", "1a", 0, 0, 0], ["Pt", "1c", 0.5, 0.5, 0], ["Pt", "2e", 0, 0.5, 0.5], ["Pt", "2h", 0.5, 0.5, 0.3315], ["Pt", "4i", 0, 0.5, 0.1632]], "relaxed_in": "r²SCAN", "starting_structure": "a calculated one from the Alexandria database"}, "ground_state": {"method": "r²SCAN", "program": "dft", "energy_above_hull_meV_per_atom": 73}, "notes_on_the_results": {"notes": ["By their coarse meshes of k-points, the list's energies can be several meV off.", "The magnetic order is undecided, since the lowest states are too close to rank with confidence. One of them has no moments, and the values are for another. DFT often gives a metal weak moments that the real one lacks, so this one's may not be real.", "This is the lowest state found from seven collinear starts. The list's distances and energies, per Nb, are from rougher runs with fewer k-points, on the structure relaxed from parallel spins. With the full k-points, and relaxed only where that promised a gain, the best other state lies 2.3 meV per Nb higher."]}}